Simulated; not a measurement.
{"material": "amorphous Ti₀.₉Sn₀.₁O₁.₇₁N₀.₁₉ on GaN", "family": "amorphous insulators on GaN and silicon carbide", "design": {"channel": "GaN", "host": "Ti", "guest": "Sn", "share": 0.1, "nitrogen": 0.1}, "what": "one periodic stack of amorphous Ti₀.₉Sn₀.₁O₁.₇₁N₀.₁₉ and GaN(0001), with two interfaces", "formula": "Ga120Sn4Ti35H18N128O75", "method": "Quenched from the melt with the learned potential PET-MAD, and partly relaxed in r²SCAN with the channel's inner planes held. The barriers use this stack's line-up, HSE06 edges for the channel, and dielectric-dependent PBE0 edges for the vibrating glass. The channel is two mirrored halves, whose backs are capped with hydrogen and face each other across a gap.", "check_against_measurements": {"summary": "Barriers for holes were compared with 18 photoemission values from three groups, mostly of simple oxides on GaN. A change of insulator within one group's values was 0.63 eV off, against 1.03 eV for predicting no change, but among the metal oxides alone it was hardly better than predicting no change. Barriers for electrons failed the same check (1.6 eV off, no better than no change), and oxynitrides, the interface's own dipole and the other properties are unchecked.", "properties": {"barrier for holes": {"bar": "missed, with an error in a change of 0.63 eV, where 0.5 was allowed and predicting no change gives 1.03", "least_change_taken_as_resolved": "0.65 eV"}}, "failed": {"barrier for electrons": "an error in a change of 1.63 eV, against a bar of 0.50 and 1.60 for predicting no change"}}, "known_limit": "Against 12 measured cases on GaN and SiC, ten of this method's conduction edges were within about 0.8 eV, as often high as low. MgO's was about 3 eV too low, and that of an oxide of Al and Ti 1.5 eV too high. So a change in the barrier for electrons between insulators was no better than predicting none.", "caveats": ["By our own rule, a cell is partly crystallised if its cations' strongest Bragg peak is over half a perfect crystal's. Glassy ones have 0.15 to 0.4 of it, and some lie between.", "The hybrid's gaps of these glasses can miss those of real films by about 2 eV either way. Silica's is 9.9 eV against a measured 8.9 (Afanas'ev and Stesmans, 2000), and MgO's barriers on GaN are 2.3 eV for holes and 0.1 for electrons, against a measured 1.2 and 2.8 (Supardan and colleagues, 2019)."], "against_photoemission": "This very pair wasn't compared. In the check's TiO₂ on GaN, the insulator's conduction edge over the channel's valence edge is 0.53 eV above one group's measured value, and the barrier for holes is 0.34 eV above one group's measured value. Nitrogen moves the valence edge, and this design may miss by another amount.", "quench_ps": 13.8, "partly_crystallised": false, "strongest_bragg_peak_of_the_cations": 0.221, "barriers_ev": {"electrons": 0.611, "holes": 0.042}, "r2scan_gap_at_one_k_point_ev": 1.838, "largest_force_left_ev_angstrom": 0.433, "structure_from_learned_potential": {"lattice_angstrom": [[9.567, 5.524, 0.0], [-9.567, 5.524, 0.0], [0.0, 0.0, 46.655]], "sites_fractional": [["Ga", 0.9979, 0.5016, 0.6006], ["Ga", 0.1649, 0.8348, 0.6002], ["Ga", 0.9969, 0.9991, 0.6015], ["Ga", 0.1628, 0.336, 0.6009], ["Ga", 0.3307, 0.6702, 0.6002], ["Ga", 0.3342, 0.1692, 0.6031], ["Ga", 0.4897, 0.4937, 0.6016], ["Ga", 0.6619, 0.8348, 0.6032], ["Ga", 0.5, 0.0019, 0.6017], ["Ga", 0.666, 0.3366, 0.5996], ["Ga", 0.8329, 0.6689, 0.6008], ["Ga", 0.8328, 0.1703, 0.6019], ["N", 0.1645, 0.6686, 0.5867], ["N", 0.3323, 0.0012, 0.5877], ["N", 0.1662, 0.168, 0.589], ["N", 0.3288, 0.5034, 0.5868], ["N", 0.4987, 0.8361, 0.5873], ["N", 0.4972, 0.3331, 0.5866], ["N", 0.6607, 0.6654, 0.5896], ["N", 0.8297, 0.9998, 0.5887], ["N", 0.6664, 0.1681, 0.5872], ["N", 0.8317, 0.5025, 0.5867], ["N", 0.9982, 0.8343, 0.5864], ["N", 0.9976, 0.335, 0.5863], ["Ga", 0.1664, 0.6668, 0.5454], ["Ga", 0.3336, 0.0005, 0.5461], ["Ga", 0.1672, 0.1669, 0.5465], ["Ga", 0.3327, 0.5004, 0.5456], ["Ga", 0.5001, 0.834, 0.5459], ["Ga", 0.4992, 0.3329, 0.5456], ["Ga", 0.6655, 0.6664, 0.5467], ["Ga", 0.8326, 1.0, 0.5465], ["Ga", 0.6669, 0.1666, 0.5458], ["Ga", 0.8334, 0.5003, 0.5454], ["Ga", 0.9999, 0.8334, 0.5454], ["Ga", 0.9996, 0.3335, 0.5455], ["N", 0.0, 0.5, 0.532], ["N", 0.1667, 0.8333, 0.532], ["N", 0.0, 0.0, 0.532], ["N", 0.1667, 0.3333, 0.532], ["N", 0.3333, 0.6667, 0.532], ["N", 0.3333, 0.1667, 0.532], ["N", 0.5, 0.5, 0.532], ["N", 0.6667, 0.8333, 0.532], ["N", 0.5, 0.0, 0.532], ["N", 0.6667, 0.3333, 0.532], ["N", 0.8333, 0.6667, 0.532], ["N", 0.8333, 0.1667, 0.532], ["Ga", 0.0, 0.5, 0.49], ["Ga", 0.1667, 0.8333, 0.49], ["Ga", 0.0, 0.0, 0.49], ["Ga", 0.1667, 0.3333, 0.49], ["Ga", 0.3333, 0.6667, 0.49], ["Ga", 0.3333, 0.1667, 0.49], ["Ga", 0.5, 0.5, 0.49], ["Ga", 0.6667, 0.8333, 0.49], ["Ga", 0.5, 0.0, 0.49], ["Ga", 0.6667, 0.3333, 0.49], ["Ga", 0.8333, 0.6667, 0.49], ["Ga", 0.8333, 0.1667, 0.49], ["N", 0.1667, 0.6667, 0.4763], ["N", 0.3333, 1.0, 0.4763], ["N", 0.1667, 0.1667, 0.4763], ["N", 0.3333, 0.5, 0.4763], ["N", 0.5, 0.8333, 0.4763], ["N", 0.5, 0.3333, 0.4763], ["N", 0.6667, 0.6667, 0.4763], ["N", 0.8333, 1.0, 0.4763], ["N", 0.6667, 0.1667, 0.4763], ["N", 0.8333, 0.5, 0.4763], ["N", 0.0, 0.8333, 0.4763], ["N", 1.0, 0.3333, 0.4763], ["Ga", 0.1667, 0.6667, 0.4344], ["Ga", 0.3333, 1.0, 0.4344], ["Ga", 0.1667, 0.1667, 0.4344], ["Ga", 0.3333, 0.5, 0.4344], ["Ga", 0.5, 0.8333, 0.4344], ["Ga", 0.5, 0.3333, 0.4344], ["Ga", 0.6667, 0.6667, 0.4344], ["Ga", 0.8333, 1.0, 0.4344], ["Ga", 0.6667, 0.1667, 0.4344], ["Ga", 0.8333, 0.5, 0.4344], ["Ga", 0.0, 0.8333, 0.4344], ["Ga", 1.0, 0.3333, 0.4344], ["N", 0.0, 0.5, 0.4207], ["N", 0.1667, 0.8333, 0.4207], ["N", 0.0, 0.0, 0.4207], ["N", 0.1667, 0.3333, 0.4207], ["N", 0.3333, 0.6667, 0.4207], ["N", 0.3333, 0.1667, 0.4207], ["N", 0.5, 0.5, 0.4207], ["N", 0.6667, 0.8333, 0.4207], ["N", 0.5, 0.0, 0.4207], ["N", 0.6667, 0.3333, 0.4207], ["N", 0.8333, 0.6667, 0.4207], ["N", 0.8333, 0.1667, 0.4207], ["Ga", 0.0, 0.5, 0.3787], ["Ga", 0.1667, 0.8333, 0.3787], ["Ga", 0.0, 0.0, 0.3787], ["Ga", 0.1667, 0.3333, 0.3787], ["Ga", 0.3333, 0.6667, 0.3787], ["Ga", 0.3333, 0.1667, 0.3787], ["Ga", 0.5, 0.5, 0.3787], ["Ga", 0.6667, 0.8333, 0.3787], ["Ga", 0.5, 0.0, 0.3787], ["Ga", 0.6667, 0.3333, 0.3787], ["Ga", 0.8333, 0.6667, 0.3787], ["Ga", 0.8333, 0.1667, 0.3787], ["N", 0.1667, 0.6667, 0.365], ["N", 0.3333, 1.0, 0.365], ["N", 0.1667, 0.1667, 0.365], ["N", 0.3333, 0.5, 0.365], ["N", 0.5, 0.8333, 0.365], ["N", 0.5, 0.3333, 0.365], ["N", 0.6667, 0.6667, 0.365], ["N", 0.8333, 1.0, 0.365], ["N", 0.6667, 0.1667, 0.365], ["N", 0.8333, 0.5, 0.365], ["N", 0.0, 0.8333, 0.365], ["N", 1.0, 0.3333, 0.365], ["H", 0.3333, 1.0, 0.3431], ["H", 0.1667, 0.1667, 0.3431], ["H", 0.3333, 0.5, 0.3431], ["H", 0.5, 0.8333, 0.3431], ["H", 0.6667, 0.6667, 0.3431], ["H", 0.6667, 0.1667, 0.3431], ["H", 0.8333, 0.5, 0.3431], ["H", 0.0, 0.8333, 0.3431], ["H", 1.0, 0.3333, 0.3431], ["Ga", 0.9976, 0.5027, 0.0013], ["Ga", 0.1673, 0.8333, 0.9995], ["Ga", 0.0059, 0.0029, 0.0003], ["Ga", 0.167, 0.3322, 0.9995], ["Ga", 0.3326, 0.668, 0.0029], ["Ga", 0.3361, 0.1698, 0.9996], ["Ga", 0.502, 0.502, 0.999], ["Ga", 0.6656, 0.8346, 0.002], ["Ga", 0.5028, 0.0033, 0.9997], ["Ga", 0.6665, 0.3365, 0.9992], ["Ga", 0.8321, 0.6672, 0.0009], ["Ga", 0.8364, 0.1705, 0.9983], ["N", 0.1652, 0.6671, 0.0148], ["N", 0.3361, 0.0033, 0.0132], ["N", 0.1708, 0.1702, 0.0146], ["N", 0.3336, 0.4989, 0.0132], ["N", 0.5005, 0.8375, 0.0152], ["N", 0.5005, 0.3356, 0.014], ["N", 0.6656, 0.6676, 0.0146], ["N", 0.8368, 0.003, 0.0128], ["N", 0.6694, 0.1697, 0.0135], ["N", 0.8301, 0.5006, 0.015], ["N", 0.0004, 0.8334, 0.0138], ["N", 0.0024, 0.3365, 0.0135], ["Ga", 0.166, 0.6669, 0.056], ["Ga", 0.3341, 0.0008, 0.0551], ["Ga", 0.1679, 0.1675, 0.0557], ["Ga", 0.3336, 0.4989, 0.0553], ["Ga", 0.5004, 0.8347, 0.0563], ["Ga", 0.5003, 0.3337, 0.0553], ["Ga", 0.6663, 0.666, 0.0558], ["Ga", 0.8344, 0.0011, 0.0551], ["Ga", 0.6673, 0.1674, 0.055], ["Ga", 0.8323, 0.4996, 0.0559], ["Ga", 0.0002, 0.8332, 0.0554], ["Ga", 0.0004, 0.3336, 0.0552], ["N", 0.0, 0.5, 0.0694], ["N", 0.1667, 0.8333, 0.0694], ["N", 0.0, 0.0, 0.0694], ["N", 0.1667, 0.3333, 0.0694], ["N", 0.3333, 0.6667, 0.0694], ["N", 0.3333, 0.1667, 0.0694], ["N", 0.5, 0.5, 0.0694], ["N", 0.6667, 0.8333, 0.0694], ["N", 0.5, 0.0, 0.0694], ["N", 0.6667, 0.3333, 0.0694], ["N", 0.8333, 0.6667, 0.0694], ["N", 0.8333, 0.1667, 0.0694], ["Ga", 0.0, 0.5, 0.1113], ["Ga", 0.1667, 0.8333, 0.1113], ["Ga", 0.0, 0.0, 0.1113], ["Ga", 0.1667, 0.3333, 0.1113], ["Ga", 0.3333, 0.6667, 0.1113], ["Ga", 0.3333, 0.1667, 0.1113], ["Ga", 0.5, 0.5, 0.1113], ["Ga", 0.6667, 0.8333, 0.1113], ["Ga", 0.5, 0.0, 0.1113], ["Ga", 0.6667, 0.3333, 0.1113], ["Ga", 0.8333, 0.6667, 0.1113], ["Ga", 0.8333, 0.1667, 0.1113], ["N", 0.1667, 0.6667, 0.1251], ["N", 0.3333, 1.0, 0.1251], ["N", 0.1667, 0.1667, 0.1251], ["N", 0.3333, 0.5, 0.1251], ["N", 0.5, 0.8333, 0.1251], ["N", 0.5, 0.3333, 0.1251], ["N", 0.6667, 0.6667, 0.1251], ["N", 0.8333, 1.0, 0.1251], ["N", 0.6667, 0.1667, 0.1251], ["N", 0.8333, 0.5, 0.1251], ["N", 0.0, 0.8333, 0.1251], ["N", 1.0, 0.3333, 0.1251], ["Ga", 0.1667, 0.6667, 0.167], ["Ga", 0.3333, 1.0, 0.167], ["Ga", 0.1667, 0.1667, 0.167], ["Ga", 0.3333, 0.5, 0.167], ["Ga", 0.5, 0.8333, 0.167], ["Ga", 0.5, 0.3333, 0.167], ["Ga", 0.6667, 0.6667, 0.167], ["Ga", 0.8333, 1.0, 0.167], ["Ga", 0.6667, 0.1667, 0.167], ["Ga", 0.8333, 0.5, 0.167], ["Ga", 0.0, 0.8333, 0.167], ["Ga", 1.0, 0.3333, 0.167], ["N", 0.0, 0.5, 0.1807], ["N", 0.1667, 0.8333, 0.1807], ["N", 0.0, 0.0, 0.1807], ["N", 0.1667, 0.3333, 0.1807], ["N", 0.3333, 0.6667, 0.1807], ["N", 0.3333, 0.1667, 0.1807], ["N", 0.5, 0.5, 0.1807], ["N", 0.6667, 0.8333, 0.1807], ["N", 0.5, 0.0, 0.1807], ["N", 0.6667, 0.3333, 0.1807], ["N", 0.8333, 0.6667, 0.1807], ["N", 0.8333, 0.1667, 0.1807], ["Ga", 0.0, 0.5, 0.2227], ["Ga", 0.1667, 0.8333, 0.2227], ["Ga", 0.0, 0.0, 0.2227], ["Ga", 0.1667, 0.3333, 0.2227], ["Ga", 0.3333, 0.6667, 0.2227], ["Ga", 0.3333, 0.1667, 0.2227], ["Ga", 0.5, 0.5, 0.2227], ["Ga", 0.6667, 0.8333, 0.2227], ["Ga", 0.5, 0.0, 0.2227], ["Ga", 0.6667, 0.3333, 0.2227], ["Ga", 0.8333, 0.6667, 0.2227], ["Ga", 0.8333, 0.1667, 0.2227], ["N", 0.1667, 0.6667, 0.2364], ["N", 0.3333, 1.0, 0.2364], ["N", 0.1667, 0.1667, 0.2364], ["N", 0.3333, 0.5, 0.2364], ["N", 0.5, 0.8333, 0.2364], ["N", 0.5, 0.3333, 0.2364], ["N", 0.6667, 0.6667, 0.2364], ["N", 0.8333, 1.0, 0.2364], ["N", 0.6667, 0.1667, 0.2364], ["N", 0.8333, 0.5, 0.2364], ["N", 0.0, 0.8333, 0.2364], ["N", 1.0, 0.3333, 0.2364], ["H", 0.3333, 1.0, 0.2583], ["H", 0.1667, 0.1667, 0.2583], ["H", 0.3333, 0.5, 0.2583], ["H", 0.5, 0.8333, 0.2583], ["H", 0.6667, 0.6667, 0.2583], ["H", 0.6667, 0.1667, 0.2583], ["H", 0.8333, 0.5, 0.2583], ["H", 0.0, 0.8333, 0.2583], ["H", 1.0, 0.3333, 0.2583], ["O", 0.3195, 0.9356, 0.8362], ["O", 0.7903, 0.795, 0.7024], ["Ti", 0.6606, 0.8431, 0.7878], ["Ti", 0.2015, 0.0047, 0.8333], ["O", 0.0823, 0.4323, 0.9151], ["O", 0.6884, 0.5251, 0.6857], ["O", 0.5197, 0.5006, 0.9595], ["O", 0.7924, 0.6025, 0.8347], ["O", 0.6576, 0.342, 0.639], ["Ti", 0.1801, 0.4759, 0.841], ["O", 0.3327, 0.8013, 0.6888], ["O", 0.3141, 0.1344, 0.7314], ["O", 0.0313, 0.1363, 0.9118], ["O", 0.0042, 0.0704, 0.7269], ["O", 0.5466, 0.2565, 0.9062], ["Ti", 0.1752, 0.121, 0.709], ["O", 0.9706, 0.5237, 0.9633], ["O", 0.1534, 0.8236, 0.6401], ["Ti", 0.8953, 0.8016, 0.8333], ["O", 0.5622, 0.4752, 0.8678], ["Ti", 0.4735, 0.8154, 0.9433], ["N", 0.1665, 0.5114, 0.6829], ["Ti", 0.3759, 0.3653, 0.8738], ["O", 0.7923, 0.8555, 0.8132], ["O", 0.6345, 0.8067, 0.9632], ["O", 0.9918, 0.9622, 0.6397], ["Ti", 0.1538, 0.6549, 0.6638], ["O", 0.5223, 0.0265, 0.6411], ["O", 0.8252, 0.8494, 0.9216], ["O", 0.8198, 0.3649, 0.6802], ["O", 0.3157, 0.6597, 0.8168], ["O", 0.8419, 0.771, 0.874], ["O", 0.7506, 0.5641, 0.7693], ["Ti", 0.8318, 0.5279, 0.6658], ["O", 0.5522, 0.1766, 0.6961], ["Ti", 0.5651, 0.4932, 0.7673], ["O", 0.5525, 0.8008, 0.7083], ["Ti", 0.3589, 0.2916, 0.8137], ["Ti", 0.7098, 0.3943, 0.8276], ["O", 0.0099, 0.374, 0.8581], ["Ti", 0.6716, 0.2459, 0.8842], ["O", 0.1384, 0.3529, 0.7511], ["Ti", 0.5206, 0.177, 0.6561], ["O", 0.3266, 0.6905, 0.64], ["O", 0.3615, 0.3945, 0.7811], ["O", 0.2435, 0.1142, 0.8013], ["Sn", 0.1022, 0.4727, 0.7249], ["N", 0.0028, 0.5132, 0.6408], ["Sn", 0.0095, 0.1557, 0.7698], ["O", 0.9599, 0.2839, 0.7035], ["O", 0.6686, 0.1003, 0.9046], ["O", 0.1811, 0.6246, 0.8706], ["Sn", 0.1488, 0.7987, 0.923], ["O", 0.8129, 0.6614, 0.9614], ["O", 0.852, 0.6734, 0.6401], ["Ti", 0.0085, 0.4896, 0.887], ["Sn", 0.2954, 0.5369, 0.7791], ["Ti", 0.779, 0.4118, 0.7612], ["N", 0.7581, 0.9516, 0.7566], ["Ti", 0.7517, 0.5788, 0.877], ["O", 0.3288, 0.5112, 0.8778], ["Ti", 0.7663, 0.2175, 0.7064], ["O", 0.1235, 0.966, 0.689], ["O", 0.4801, 0.814, 0.8619], ["N", 0.97, 0.6319, 0.9079], ["O", 0.7105, 0.2261, 0.7423], ["O", 0.5587, 0.9168, 0.8037], ["Ti", 0.9818, 0.3499, 0.6617], ["Ti", 0.5102, 0.3513, 0.9376], ["Ti", 0.4839, 0.7798, 0.6666], ["N", 0.6562, 0.3321, 0.9585], ["O", 0.6816, 0.5415, 0.9166], ["Ti", 0.9778, 0.9552, 0.8943], ["O", 0.9397, 0.4821, 0.7416], ["Ti", 0.1845, 0.1312, 0.9358], ["O", 0.3457, 0.6856, 0.9643], ["O", 0.2846, 0.378, 0.8364], ["O", 0.4078, 0.4249, 0.6365], ["Ti", 0.6207, 0.6339, 0.6995], ["O", 0.3377, 0.3019, 0.9116], ["N", 0.2768, 0.644, 0.7452], ["O", 0.139, 0.347, 0.64], ["O", 0.2547, 0.2864, 0.6888], ["O", 0.7348, 0.0486, 0.6973], ["N", 0.1371, 0.9717, 0.9107], ["O", 0.5159, 0.7174, 0.9157], ["O", 0.8034, 0.3756, 0.7982], ["Ti", 0.3723, 0.6876, 0.8878], ["O", 0.354, 0.1989, 0.9596], ["Ti", 0.4143, 0.8422, 0.8283], ["O", 0.9991, 0.6683, 0.6829], ["Ti", 0.4022, 0.8087, 0.7246], ["O", 0.124, 0.4283, 0.8047], ["O", 0.5528, 0.382, 0.81], ["Ti", 0.7993, 0.9517, 0.7192], ["O", 0.2026, 0.8516, 0.9621], ["O", 0.4645, 0.6037, 0.6757], ["O", 0.5404, 0.5427, 0.7315], ["O", 0.8182, 0.3541, 0.9156], ["O", 0.0378, 0.9859, 0.8555], ["Ti", 0.0112, 0.2691, 0.9346], ["Ti", 0.0211, 0.8441, 0.6604], ["O", 0.0567, 0.8427, 0.8165], ["Ti", 0.4884, 0.1533, 0.7339], ["O", 0.4453, 0.9755, 0.7424], ["Ti", 0.2974, 0.4277, 0.6644], ["O", 0.3631, 0.1549, 0.6416], ["O", 0.5646, 0.3249, 0.7547], ["O", 0.5322, 0.6549, 0.7811], ["O", 0.1488, 0.3034, 0.9597], ["O", 0.5383, 0.0035, 0.9598], ["O", 0.3316, 0.7995, 0.9147], ["O", 0.6255, 0.2243, 0.8458], ["N", 0.8456, 0.1901, 0.9579], ["O", 0.0661, 0.0288, 0.9633], ["Ti", 0.6887, 0.7046, 0.9381], ["O", 0.8618, 0.2042, 0.6402], ["Ti", 0.8441, 0.5175, 0.939], ["Ti", 0.6887, 0.1803, 0.9405], ["O", 0.8048, 0.4414, 0.8684], ["O", 0.3347, 0.2004, 0.852], ["O", 0.6233, 0.8317, 0.6419]]}, "structure_after_r2scan": {"lattice_angstrom": [[9.567, 5.524, 0.0], [-9.567, 5.524, 0.0], [0.0, 0.0, 46.655]], "sites_fractional": [["Ga", 0.9992, 0.4996, 0.5998], ["Ga", 0.1655, 0.8313, 0.5995], ["Ga", 0.9978, 0.9959, 0.6015], ["Ga", 0.1636, 0.3339, 0.6005], ["Ga", 0.3302, 0.6657, 0.5987], ["Ga", 0.3361, 0.1667, 0.6027], ["Ga", 0.4931, 0.4951, 0.6017], ["Ga", 0.6638, 0.8324, 0.6017], ["Ga", 0.4995, 0.9972, 0.6013], ["Ga", 0.6674, 0.3342, 0.5999], ["Ga", 0.8333, 0.666, 0.6007], ["Ga", 0.834, 0.1671, 0.6016], ["N", 0.1652, 0.6659, 0.5862], ["N", 0.3333, 0.9992, 0.5878], ["N", 0.1675, 0.166, 0.5894], ["N", 0.3303, 0.4995, 0.5867], ["N", 0.4983, 0.8326, 0.5868], ["N", 0.4991, 0.3327, 0.5874], ["N", 0.6633, 0.664, 0.589], ["N", 0.8318, 0.9982, 0.5884], ["N", 0.6659, 0.1648, 0.5877], ["N", 0.8323, 0.4996, 0.5868], ["N", 0.9989, 0.8314, 0.5865], ["N", 0.9984, 0.3326, 0.5863], ["Ga", 0.1663, 0.6665, 0.5449], ["Ga", 0.3337, 0.0003, 0.5459], ["Ga", 0.1671, 0.1665, 0.5464], ["Ga", 0.3329, 0.4998, 0.5453], ["Ga", 0.5001, 0.8339, 0.5453], ["Ga", 0.4997, 0.3332, 0.5458], ["Ga", 0.666, 0.6661, 0.5463], ["Ga", 0.8332, 0.9999, 0.5462], ["Ga", 0.6668, 0.1663, 0.5459], ["Ga", 0.8333, 0.5001, 0.5453], ["Ga", 0.9998, 0.833, 0.5453], ["Ga", 0.9998, 0.3332, 0.5453], ["N", 0.0, 0.5, 0.532], ["N", 0.1667, 0.8333, 0.532], ["N", 0.0, 0.0, 0.532], ["N", 0.1667, 0.3333, 0.532], ["N", 0.3333, 0.6667, 0.532], ["N", 0.3333, 0.1667, 0.532], ["N", 0.5, 0.5, 0.532], ["N", 0.6667, 0.8333, 0.532], ["N", 0.5, 0.0, 0.532], ["N", 0.6667, 0.3333, 0.532], ["N", 0.8333, 0.6667, 0.532], ["N", 0.8333, 0.1667, 0.532], ["Ga", 0.0, 0.5, 0.49], ["Ga", 0.1667, 0.8333, 0.49], ["Ga", 0.0, 0.0, 0.49], ["Ga", 0.1667, 0.3333, 0.49], ["Ga", 0.3333, 0.6667, 0.49], ["Ga", 0.3333, 0.1667, 0.49], ["Ga", 0.5, 0.5, 0.49], ["Ga", 0.6667, 0.8333, 0.49], ["Ga", 0.5, 0.0, 0.49], ["Ga", 0.6667, 0.3333, 0.49], ["Ga", 0.8333, 0.6667, 0.49], ["Ga", 0.8333, 0.1667, 0.49], ["N", 0.1667, 0.6667, 0.4763], ["N", 0.3333, 1.0, 0.4763], ["N", 0.1667, 0.1667, 0.4763], ["N", 0.3333, 0.5, 0.4763], ["N", 0.5, 0.8333, 0.4763], ["N", 0.5, 0.3333, 0.4763], ["N", 0.6667, 0.6667, 0.4763], ["N", 0.8333, 1.0, 0.4763], ["N", 0.6667, 0.1667, 0.4763], ["N", 0.8333, 0.5, 0.4763], ["N", 0.0, 0.8333, 0.4763], ["N", 1.0, 0.3333, 0.4763], ["Ga", 0.1667, 0.6667, 0.4344], ["Ga", 0.3333, 1.0, 0.4344], ["Ga", 0.1667, 0.1667, 0.4344], ["Ga", 0.3333, 0.5, 0.4344], ["Ga", 0.5, 0.8333, 0.4344], ["Ga", 0.5, 0.3333, 0.4344], ["Ga", 0.6667, 0.6667, 0.4344], ["Ga", 0.8333, 1.0, 0.4344], ["Ga", 0.6667, 0.1667, 0.4344], ["Ga", 0.8333, 0.5, 0.4344], ["Ga", 0.0, 0.8333, 0.4344], ["Ga", 1.0, 0.3333, 0.4344], ["N", 0.0, 0.5, 0.4207], ["N", 0.1667, 0.8333, 0.4207], ["N", 0.0, 0.0, 0.4207], ["N", 0.1667, 0.3333, 0.4207], ["N", 0.3333, 0.6667, 0.4207], ["N", 0.3333, 0.1667, 0.4207], ["N", 0.5, 0.5, 0.4207], ["N", 0.6667, 0.8333, 0.4207], ["N", 0.5, 0.0, 0.4207], ["N", 0.6667, 0.3333, 0.4207], ["N", 0.8333, 0.6667, 0.4207], ["N", 0.8333, 0.1667, 0.4207], ["Ga", 0.0, 0.5, 0.3787], ["Ga", 0.1667, 0.8333, 0.3787], ["Ga", 0.0, 0.0, 0.3787], ["Ga", 0.1667, 0.3333, 0.3787], ["Ga", 0.3333, 0.6667, 0.3787], ["Ga", 0.3333, 0.1667, 0.3787], ["Ga", 0.5, 0.5, 0.3787], ["Ga", 0.6667, 0.8333, 0.3787], ["Ga", 0.5, 0.0, 0.3787], ["Ga", 0.6667, 0.3333, 0.3787], ["Ga", 0.8333, 0.6667, 0.3787], ["Ga", 0.8333, 0.1667, 0.3787], ["N", 0.1667, 0.6667, 0.365], ["N", 0.3333, 1.0, 0.365], ["N", 0.1667, 0.1667, 0.365], ["N", 0.3333, 0.5, 0.365], ["N", 0.5, 0.8333, 0.365], ["N", 0.5, 0.3333, 0.365], ["N", 0.6667, 0.6667, 0.365], ["N", 0.8333, 1.0, 0.365], ["N", 0.6667, 0.1667, 0.365], ["N", 0.8333, 0.5, 0.365], ["N", 0.0, 0.8333, 0.365], ["N", 1.0, 0.3333, 0.365], ["H", 0.3333, 1.0, 0.3431], ["H", 0.1667, 0.1667, 0.3431], ["H", 0.3333, 0.5, 0.3431], ["H", 0.5, 0.8333, 0.3431], ["H", 0.6667, 0.6667, 0.3431], ["H", 0.6667, 0.1667, 0.3431], ["H", 0.8333, 0.5, 0.3431], ["H", 0.0, 0.8333, 0.3431], ["H", 1.0, 0.3333, 0.3431], ["Ga", 0.9991, 0.5027, 0.0015], ["Ga", 0.1686, 0.8334, 1.0], ["Ga", 0.0071, 0.0018, 0.0006], ["Ga", 0.1679, 0.3309, 0.9997], ["Ga", 0.333, 0.6667, 0.0029], ["Ga", 0.3371, 0.1694, 0.0], ["Ga", 0.5029, 0.5013, 0.9991], ["Ga", 0.6667, 0.8337, 0.002], ["Ga", 0.5039, 0.0022, 0.9999], ["Ga", 0.6675, 0.3356, 0.9992], ["Ga", 0.8332, 0.6668, 0.0012], ["Ga", 0.8376, 0.1699, 0.9984], ["N", 0.1665, 0.667, 0.0148], ["N", 0.3377, 0.0032, 0.0132], ["N", 0.1718, 0.1692, 0.0146], ["N", 0.3345, 0.4979, 0.0131], ["N", 0.5014, 0.8363, 0.015], ["N", 0.5018, 0.3354, 0.0139], ["N", 0.6666, 0.6669, 0.0145], ["N", 0.8379, 0.0023, 0.0127], ["N", 0.6705, 0.169, 0.0133], ["N", 0.8312, 0.5001, 0.0149], ["N", 0.0015, 0.8327, 0.0139], ["N", 0.0037, 0.336, 0.0133], ["Ga", 0.1662, 0.6668, 0.0561], ["Ga", 0.3343, 0.0009, 0.0552], ["Ga", 0.1679, 0.1674, 0.0558], ["Ga", 0.3336, 0.4988, 0.0553], ["Ga", 0.5004, 0.8346, 0.0562], ["Ga", 0.5005, 0.3337, 0.0553], ["Ga", 0.6663, 0.666, 0.0559], ["Ga", 0.8344, 0.001, 0.0552], ["Ga", 0.6673, 0.1673, 0.0551], ["Ga", 0.8323, 0.4996, 0.056], ["Ga", 0.0002, 0.833, 0.0556], ["Ga", 0.0005, 0.3335, 0.0553], ["N", 0.0, 0.5, 0.0694], ["N", 0.1667, 0.8333, 0.0694], ["N", 0.0, 0.0, 0.0694], ["N", 0.1667, 0.3333, 0.0694], ["N", 0.3333, 0.6667, 0.0694], ["N", 0.3333, 0.1667, 0.0694], ["N", 0.5, 0.5, 0.0694], ["N", 0.6667, 0.8333, 0.0694], ["N", 0.5, 0.0, 0.0694], ["N", 0.6667, 0.3333, 0.0694], ["N", 0.8333, 0.6667, 0.0694], ["N", 0.8333, 0.1667, 0.0694], ["Ga", 0.0, 0.5, 0.1113], ["Ga", 0.1667, 0.8333, 0.1113], ["Ga", 0.0, 0.0, 0.1113], ["Ga", 0.1667, 0.3333, 0.1113], ["Ga", 0.3333, 0.6667, 0.1113], ["Ga", 0.3333, 0.1667, 0.1113], ["Ga", 0.5, 0.5, 0.1113], ["Ga", 0.6667, 0.8333, 0.1113], ["Ga", 0.5, 0.0, 0.1113], ["Ga", 0.6667, 0.3333, 0.1113], ["Ga", 0.8333, 0.6667, 0.1113], ["Ga", 0.8333, 0.1667, 0.1113], ["N", 0.1667, 0.6667, 0.1251], ["N", 0.3333, 1.0, 0.1251], ["N", 0.1667, 0.1667, 0.1251], ["N", 0.3333, 0.5, 0.1251], ["N", 0.5, 0.8333, 0.1251], ["N", 0.5, 0.3333, 0.1251], ["N", 0.6667, 0.6667, 0.1251], ["N", 0.8333, 1.0, 0.1251], ["N", 0.6667, 0.1667, 0.1251], ["N", 0.8333, 0.5, 0.1251], ["N", 0.0, 0.8333, 0.1251], ["N", 1.0, 0.3333, 0.1251], ["Ga", 0.1667, 0.6667, 0.167], ["Ga", 0.3333, 1.0, 0.167], ["Ga", 0.1667, 0.1667, 0.167], ["Ga", 0.3333, 0.5, 0.167], ["Ga", 0.5, 0.8333, 0.167], ["Ga", 0.5, 0.3333, 0.167], ["Ga", 0.6667, 0.6667, 0.167], ["Ga", 0.8333, 1.0, 0.167], ["Ga", 0.6667, 0.1667, 0.167], ["Ga", 0.8333, 0.5, 0.167], ["Ga", 0.0, 0.8333, 0.167], ["Ga", 1.0, 0.3333, 0.167], ["N", 0.0, 0.5, 0.1807], ["N", 0.1667, 0.8333, 0.1807], ["N", 0.0, 0.0, 0.1807], ["N", 0.1667, 0.3333, 0.1807], ["N", 0.3333, 0.6667, 0.1807], ["N", 0.3333, 0.1667, 0.1807], ["N", 0.5, 0.5, 0.1807], ["N", 0.6667, 0.8333, 0.1807], ["N", 0.5, 0.0, 0.1807], ["N", 0.6667, 0.3333, 0.1807], ["N", 0.8333, 0.6667, 0.1807], ["N", 0.8333, 0.1667, 0.1807], ["Ga", 0.0, 0.5, 0.2227], ["Ga", 0.1667, 0.8333, 0.2227], ["Ga", 0.0, 0.0, 0.2227], ["Ga", 0.1667, 0.3333, 0.2227], ["Ga", 0.3333, 0.6667, 0.2227], ["Ga", 0.3333, 0.1667, 0.2227], ["Ga", 0.5, 0.5, 0.2227], ["Ga", 0.6667, 0.8333, 0.2227], ["Ga", 0.5, 0.0, 0.2227], ["Ga", 0.6667, 0.3333, 0.2227], ["Ga", 0.8333, 0.6667, 0.2227], ["Ga", 0.8333, 0.1667, 0.2227], ["N", 0.1667, 0.6667, 0.2364], ["N", 0.3333, 1.0, 0.2364], ["N", 0.1667, 0.1667, 0.2364], ["N", 0.3333, 0.5, 0.2364], ["N", 0.5, 0.8333, 0.2364], ["N", 0.5, 0.3333, 0.2364], ["N", 0.6667, 0.6667, 0.2364], ["N", 0.8333, 1.0, 0.2364], ["N", 0.6667, 0.1667, 0.2364], ["N", 0.8333, 0.5, 0.2364], ["N", 0.0, 0.8333, 0.2364], ["N", 1.0, 0.3333, 0.2364], ["H", 0.3333, 1.0, 0.2583], ["H", 0.1667, 0.1667, 0.2583], ["H", 0.3333, 0.5, 0.2583], ["H", 0.5, 0.8333, 0.2583], ["H", 0.6667, 0.6667, 0.2583], ["H", 0.6667, 0.1667, 0.2583], ["H", 0.8333, 0.5, 0.2583], ["H", 0.0, 0.8333, 0.2583], ["H", 1.0, 0.3333, 0.2583], ["O", 0.3293, 0.9449, 0.8344], ["O", 0.7638, 0.7811, 0.7019], ["Ti", 0.6797, 0.8601, 0.7889], ["Ti", 0.2016, 0.0038, 0.8321], ["O", 0.0842, 0.4294, 0.9164], ["O", 0.6838, 0.5045, 0.6856], ["O", 0.5217, 0.4991, 0.9594], ["O", 0.7912, 0.6015, 0.8342], ["O", 0.6692, 0.3308, 0.6399], ["Ti", 0.1781, 0.4761, 0.8444], ["O", 0.3374, 0.7967, 0.6893], ["O", 0.3284, 0.1469, 0.7295], ["O", 0.0331, 0.1311, 0.9119], ["O", 0.0412, 0.0699, 0.7215], ["O", 0.5465, 0.2523, 0.9066], ["Ti", 0.2011, 0.1232, 0.7033], ["O", 0.9714, 0.5206, 0.9634], ["O", 0.1533, 0.8104, 0.6393], ["Ti", 0.9012, 0.7978, 0.8336], ["O", 0.5664, 0.4666, 0.8668], ["Ti", 0.4747, 0.8118, 0.9441], ["N", 0.1491, 0.4989, 0.6854], ["Ti", 0.3791, 0.3659, 0.8738], ["O", 0.8026, 0.8639, 0.8138], ["O", 0.6373, 0.8056, 0.963], ["O", 0.9944, 0.9555, 0.6396], ["Ti", 0.1493, 0.6502, 0.6658], ["O", 0.51, 0.0018, 0.6419], ["O", 0.827, 0.8439, 0.9209], ["O", 0.8378, 0.3604, 0.6822], ["O", 0.3474, 0.6861, 0.8187], ["O", 0.852, 0.7682, 0.8737], ["O", 0.7494, 0.5706, 0.7699], ["Ti", 0.8269, 0.5146, 0.665], ["O", 0.5536, 0.171, 0.6957], ["Ti", 0.5617, 0.4954, 0.7696], ["O", 0.5478, 0.7982, 0.7262], ["Ti", 0.3497, 0.2899, 0.8141], ["Ti", 0.6997, 0.3935, 0.8286], ["O", 0.0085, 0.3651, 0.86], ["Ti", 0.6705, 0.2431, 0.8846], ["O", 0.1265, 0.3505, 0.7557], ["Ti", 0.524, 0.1661, 0.6561], ["O", 0.3223, 0.6787, 0.6392], ["O", 0.3654, 0.4153, 0.7823], ["O", 0.2355, 0.1157, 0.8003], ["Sn", 0.0944, 0.4754, 0.7286], ["N", 0.0043, 0.5051, 0.6404], ["Sn", 0.9772, 0.1614, 0.7486], ["O", 0.9436, 0.2569, 0.7144], ["O", 0.6712, 0.0991, 0.9044], ["O", 0.1795, 0.6179, 0.8715], ["Sn", 0.1458, 0.7925, 0.9238], ["O", 0.8143, 0.6583, 0.9615], ["O", 0.8498, 0.6598, 0.6401], ["Ti", 0.0018, 0.48, 0.8891], ["Sn", 0.31, 0.5628, 0.7839], ["Ti", 0.7734, 0.4184, 0.7626], ["N", 0.7961, 0.9852, 0.7565], ["Ti", 0.757, 0.5759, 0.8781], ["O", 0.3393, 0.5178, 0.8769], ["Ti", 0.7553, 0.2062, 0.7065], ["O", 0.1523, 0.9599, 0.6853], ["O", 0.4883, 0.8332, 0.8645], ["N", 0.9678, 0.6262, 0.9081], ["O", 0.7041, 0.2228, 0.7418], ["O", 0.5842, 0.9354, 0.804], ["Ti", 0.9869, 0.3481, 0.6597], ["Ti", 0.5094, 0.3483, 0.9381], ["Ti", 0.476, 0.7905, 0.6614], ["N", 0.6577, 0.3306, 0.9582], ["O", 0.6814, 0.539, 0.9163], ["Ti", 0.9814, 0.9521, 0.8942], ["O", 0.9329, 0.4894, 0.7419], ["Ti", 0.1842, 0.1258, 0.9368], ["O", 0.3459, 0.679, 0.9641], ["O", 0.2752, 0.3727, 0.837], ["O", 0.4327, 0.4557, 0.6389], ["Ti", 0.6087, 0.609, 0.6988], ["O", 0.3406, 0.3013, 0.9109], ["N", 0.2657, 0.6432, 0.7481], ["O", 0.1505, 0.354, 0.6399], ["O", 0.2739, 0.3018, 0.6872], ["O", 0.7078, 0.0277, 0.695], ["N", 0.1392, 0.9672, 0.9104], ["O", 0.5159, 0.7177, 0.9156], ["O", 0.7932, 0.3733, 0.7984], ["Ti", 0.3764, 0.6926, 0.8883], ["O", 0.3543, 0.197, 0.9597], ["Ti", 0.4383, 0.8659, 0.83], ["O", 0.9983, 0.6608, 0.6826], ["Ti", 0.3856, 0.8067, 0.7277], ["O", 0.1328, 0.4624, 0.8071], ["O", 0.5463, 0.3843, 0.8085], ["Ti", 0.7285, 0.91, 0.7191], ["O", 0.2037, 0.8494, 0.9624], ["O", 0.4626, 0.6284, 0.6802], ["O", 0.5336, 0.5312, 0.7315], ["O", 0.82, 0.3519, 0.9151], ["O", 0.0443, 0.9841, 0.8548], ["Ti", 0.0135, 0.2637, 0.935], ["Ti", 0.0274, 0.8394, 0.6599], ["O", 0.0606, 0.8365, 0.8162], ["Ti", 0.4942, 0.1574, 0.7352], ["O", 0.4343, 0.9745, 0.7443], ["Ti", 0.3079, 0.4452, 0.6646], ["O", 0.3746, 0.1597, 0.6414], ["O", 0.5669, 0.3292, 0.7552], ["O", 0.551, 0.6756, 0.7807], ["O", 0.1507, 0.2957, 0.9597], ["O", 0.5402, 0.0016, 0.9598], ["O", 0.3296, 0.7958, 0.9152], ["O", 0.6198, 0.2234, 0.8458], ["N", 0.8475, 0.189, 0.9578], ["O", 0.0643, 0.022, 0.9632], ["Ti", 0.6922, 0.7019, 0.9387], ["O", 0.8647, 0.1953, 0.6401], ["Ti", 0.8422, 0.5117, 0.94], ["Ti", 0.6888, 0.1762, 0.9407], ["O", 0.8054, 0.4387, 0.8679], ["O", 0.3384, 0.2018, 0.8505], ["O", 0.6204, 0.8239, 0.6401]]}, "definitions": "The barrier for holes is the channel's valence edge less the insulator's, and that for electrons is the insulator's conduction edge less the channel's. By our own rule, the glass's valence edge passes over one filled level for every 20 anions, which in oxides usually puts it 0.2 to 0.7 eV under the highest, and with nitrogen can put it further. Its conduction edge passes over up to as many empty levels that are spread over fewer than ten atoms.", "run_times": ["r²SCAN and HSE06 on the channel's crystal (4 atoms): 11 s on 16 vCPUs (Intel Xeon).", "melt, quench and vibrations of the glass with PET-MAD, 6 runs (107 atoms): 1,695 to 3,002 s each on 4 vCPUs (AMD EPYC).", "r²SCAN relaxation of the glass in the DFT code, 6 runs (107 atoms): 358 to 1,811 s each on 16 vCPUs (Intel Xeon).", "levels of the glass in the DFT code, once with HSE06 and twice with dielectric-dependent PBE0, 6 runs (107 atoms): 450 to 1,489 s each on 16 vCPUs (Intel Xeon).", "melt and quench of the insulator on the channel with PET-MAD, 10 runs (290 atoms): 1,040 to 1,725 s each on 16 vCPUs (AMD EPYC).", "r²SCAN relaxation of the stack in the DFT code, 10 runs (380 atoms): 795 to 1,694 s each on 16 vCPUs (Intel Xeon)."]}